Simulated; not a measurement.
{"formula": "ZnHfN2", "space_group": "P3m1", "property": "Seebeck coefficient against doping and temperature", "of": {"carriers": "electrons"}, "method": {"name": "Boltzmann equation at a constant relaxation time, on r²SCAN's bands with spin–orbit coupling", "program": "The DFT code and BoltzTraP2 26.3.1"}, "notes": ["BoltzTraP2 interpolated the bands from 613 k-points that symmetry leaves distinct, and misses further points near the edges by about 1 meV.", "Each mass is that of one parabolic band with as many electrons and the same conductivity or Seebeck coefficient.", "The values without an axis are for grains of all orientations side by side.", "While one sign of carrier conducts, the coefficient depends on how the relaxation time changes with energy, and not on its length. The second set of values has scattering in proportion to the density of states, which in doped crystals missed measurements by more, nearly always falling short, and sometimes had the wrong sign.", "Doping only moves the Fermi level in the static crystal's bands, which is crude at 10²¹ per cm³. Phonon drag and polarons are left out, and whether the crystal can be so doped or so heated isn't calculated.", "The remaining notes are on the crystal's structure and ground state.", "The gap in r²SCAN is typically 20 to 30% too narrow, by our tests."], "caution": "Some of these results are doubtful; see the notes after them.", "values": {"net_doping_per_cm3": [1e+18, 1e+19, 1e+20, 1e+21], "seebeck_coefficient_microvolt_per_K": {"300 K": [-732, -534, -337, -147], "600 K": [-797, -599, -401, -203], "900 K": [-831, -632, -434, -236]}, "seebeck_coefficient_with_scattering_by_density_of_states_microvolt_per_K": {"300 K": [-677, -480, -290, -136], "600 K": [-780, -582, -384, -195], "900 K": [-819, -621, -423, -227]}, "seebeck_coefficient_by_axis_microvolt_per_K": {"a": {"300 K": [-735, -536, -339, -149], "600 K": [-799, -600, -402, -204], "900 K": [-832, -634, -435, -237]}, "c": {"300 K": [-700, -502, -307, -126], "600 K": [-776, -578, -380, -186], "900 K": [-816, -617, -419, -223]}}, "conductivity_over_relaxation_time_1e18_per_ohm_m_s": {"300 K": [0.026, 0.27, 2.6, 26], "600 K": [0.025, 0.25, 2.5, 25], "900 K": [0.024, 0.24, 2.4, 24]}, "conductivity_over_relaxation_time_by_axis_1e18_per_ohm_m_s": {"a": {"300 K": [0.036, 0.36, 3.6, 36], "600 K": [0.036, 0.36, 3.6, 35], "900 K": [0.034, 0.34, 3.4, 34]}, "c": {"300 K": [0.0066, 0.066, 0.64, 5.4], "600 K": [0.0051, 0.051, 0.51, 4.7], "900 K": [0.0045, 0.045, 0.45, 4.3]}}, "fermi_level_above_the_conduction_band_bottom_eV": {"300 K": [-0.15, -0.09, -0.03, 0.05], "600 K": [-0.36, -0.24, -0.12, 0.02], "900 K": [-0.58, -0.4, -0.22, -0.03]}, "conductivity_mass_in_electron_masses": {"300 K": [1.1, 1.1, 1.1, 1.1], "600 K": [1.1, 1.1, 1.1, 1.1], "900 K": [1.1, 1.2, 1.2, 1.2]}, "seebeck_mass_in_electron_masses": {"300 K": [6.3, 6.3, 6.3, 5.9], "600 K": [5.3, 5.3, 5.2, 4.9], "900 K": [4.5, 4.5, 4.5, 4.3]}, "highest_power_factor_over_relaxation_time_1e10_W_per_m_K2_s": {"300 K": 57, "600 K": 100, "900 K": 130}, "doping_at_that_power_factor_per_cm3": {"300 K": 8e+20, "600 K": 1e+21, "900 K": 1e+21}, "seebeck_coefficient_at_that_power_factor_microvolt_per_K": {"300 K": -163, "600 K": -203, "900 K": -236}, "gap_of_these_bands_eV": 2.6}, "structure": {"cell": {"a": 3.246, "c": 5.281}, "sites": [["Zn", "1a", 0, 0, 0], ["Hf", "1b", "1/3", "2/3", 0.4493], ["N", "1a", 0, 0, 0.6345], ["N", "1c", "2/3", "1/3", 0.1946]], "relaxed_in": "r²SCAN", "starting_structure": "a calculated one from the Materials Project"}, "ground_state": {"method": "r²SCAN", "program": "dft", "energy_above_hull_meV_per_atom": 0, "magnetic_order": "none"}, "notes_on_the_results": {"notes": ["The bands have a gap of 2.60 eV, against a gap of 2.64 eV without spin–orbit coupling.", "Within 0.3 eV of their bottom, the conduction bands have minima at a point near k = (0, 0.38, 0.4) (6 valleys, with one spin) and at L (3 valleys, with one spin, 0.03 eV higher). Here k is in the reciprocal axes of the conventional cell. Valleys with a barrier of under 15 meV between them count as one. Where the coupling parts the spins, a valley that is named for a point may lie beside it.", "The highest power factor is sought among the dopings of 10¹⁷ to 10²¹ per cm³ that give the coefficient the carriers' own sign, and leave the Fermi level within 0.5 eV of the gap. At 600 and 900 K it is still rising at one of those limits.", "The remaining notes are on the crystal's structure and ground state.", "Learned potentials relaxed some other structures of this formula and put them higher, and DFT didn't calculate them, so one may still be lower."], "on_the_method": {"known_error": "In our only tests with gaps over 1 eV in r²SCAN, on three oxides and TiCoSb, whose gaps reach 2.2 eV, it fell short of all 14 measured coefficients, typically by a third."}}, "run_times": {"this_property": ["r²SCAN+SOC single point with band energies (4 atoms, 240 k-points, bands at 101 k-points): 18 s on 4 vCPUs (AMD EPYC).", "r²SCAN+SOC single point with band energies, 2 runs (4 atoms, 240 k-points): 13 s (bands at 293 k-points) and 14 s (bands at 259 k-points) on 16 vCPUs (AMD EPYC).", "BoltzTraP2, band interpolation and Boltzmann transport (4 atoms, 10 bands, 613 irreducible k-points): 16 s on 4 vCPUs (Intel Xeon).", "BoltzTraP2, band interpolation and search for valleys (4 atoms, 10 bands, 613 irreducible k-points): 11 s on 4 vCPUs (Intel Xeon).", "Together these used 10 vCPU-minutes."]}}